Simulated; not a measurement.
{"formula": "C6H4N2Se", "space_group": "P2_1/c", "property": "band gap", "method": {"name": "HSE06, without phonons or spin–orbit coupling, but for the values that name the coupling", "program": "dft", "known_error": "In our tests on crystals of molecules or rare-gas atoms, HSE06's gap was 2 to 4.6 eV narrower than our G₀W₀'s and 3.8 narrower than one measured band gap, though 0.3 above one edge of absorption."}, "notes": ["Coordinates of k are in the reciprocal axes of the conventional cell."], "structure": {"cell": {"a": 7.615, "b": 7.696, "c": 10.932, "beta": 108.26}, "sites": [["C", "4e", 0.0348, 0.1489, 0.2255], ["C", "4e", 0.0885, 0.2031, 0.1213], ["C", "4e", 0.1495, 0.6111, 0.2922], ["C", "4e", 0.2088, 0.6824, 0.5147], ["C", "4e", 0.2737, 0.6299, 0.4152], ["C", "4e", 0.3924, 0.0271, 0.3382], ["H", "4e", 0.1966, 0.5669, 0.2137], ["H", "4e", 0.2319, 0.2362, 0.134], ["H", "4e", 0.3026, 0.6967, 0.612], ["H", "4e", 0.4194, 0.6044, 0.4327], ["N", "4e", 0.0306, 0.718, 0.4969], ["N", "4e", 0.4874, 0.0385, 0.6889], ["Se", "4e", 0.2116, 0.1291, 0.3952]], "relaxed_in": "r²SCAN+rVV10", "starting_structure": "a measured one from the Crystallography Open Database"}, "values": {"band_gap_eV": 4.28, "gap_type": "direct", "valence_top_at": "zone-boundary point k = (0.5, 0, 0)", "conduction_bottom_at": "zone-boundary point k = (0.5, 0, 0)", "least_direct_gap_eV": 4.28, "band_gap_with_spin_orbit_eV": 4.28}, "ground_state": {"method": "r²SCAN+rVV10", "program": "dft", "energy_above_hull_meV_per_atom": 346, "band_gap_eV": 3.48, "magnetic_order": "none"}, "notes_on_the_results": {"notes": ["Spin–orbit coupling doesn't change the gap in r²SCAN on this structure, and so is taken not to change HSE06's.", "The remaining notes are on the crystal's structure and ground state.", "Its volume ends 7% smaller than in the measured structure from which it began. The calculation leaves out thermal and zero-point expansion."]}, "run_times": {"this_property": ["HSE06 single point with band energies (52 atoms, 12 k-points, bands at 7 k-points): 85 s on 16 vCPUs (Intel Xeon).", "r²SCAN single point, 2 runs (52 atoms): 4 s (18 k-points) and 54 s (72 k-points) on 16 vCPUs.", "r²SCAN single point with band energies, 3 runs (52 atoms, 18 k-points): from 10 s (bands at 11 k-points) to 29 s (bands at 28 k-points) on 16 vCPUs, summing to 56 s.", "r²SCAN+SOC single point with band energies (52 atoms, 18 k-points, with a search for the band edges over many further k-points): 19 s on 16 vCPUs (AMD EPYC).", "Together these used 58 vCPU-minutes.", "Of these, the runs added for a study of the band edges with spin–orbit coupling (methods run: r²SCAN, r²SCAN+SOC) used 35 vCPU-minutes.", "A calculation may also rest on runs that weren't added for it."]}}